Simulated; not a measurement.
{"material": "amorphous SiO₂/largely crystalline HfO₂ with an oxide layer of 50% Lu and 50% Sc", "family": "dipole layers between amorphous silica and largely crystalline hafnia", "design": {"dopant": "Sc", "codopant": "Lu", "share": 50}, "added_cations_1e14_per_cm2": {"Lu": 3.63, "Sc": 3.63}, "method": "Learned potentials made this structure. NEP89 quenched the two films, and PET-MAD relaxed them, and then, with every mass set to 25 u, melted the middle of the stack at 5000 K, held it at 3200 K for 4.5 ps, cooled it to 1400 K in 9 ps and then to 100 K, and relaxed it. r²SCAN at 500 eV (PAW, Γ point, dipole correction) then relaxed it for up to 12 steps, towards 0.12 eV/Å. Atoms tagged 0 stayed where the potentials put them, and those tagged 2 moved as one body. The undoped stacks' and crystalline oxides' values were calculated beforehand in the DFT code, with the same PAW files. A threshold shift is the vacuum step of a blank, which is the same stack with a layer of HfO₂, less this stack's.", "check_against_measurements": "This method missed its check: for six elements, differences between mean shifts were 0.32 V off, where 0.25 was allowed and predicting no change gives 0.44. That supports a large change's direction, and not its size. The other quantities are unchecked. No measured shift was compared for Lu. Measured with Sc alone, in other stacks: −0.05 V for a whole film of its oxide, with fixed charge taken out (Adachi et al., ECS Transactions 11(4), 157, 2007).", "limits": "There is no silicon channel, gate metal or fixed charge, and the layer was put at the interface by hand. The potentials have no explicit long-range electrostatics. PET-MAD's energies favour large dipoles more than r²SCAN's do, so it probably exaggerates differences between layers. The slab's free faces can set its gap. The melt's height is fixed by an assumed volume for each oxide, which the added thickness mostly repeats.", "note": "This is one small glass. Its step scatters from glass to glass by 0.6 to 1.2 V, depending on the layer, so only the mean of many is a prediction. A state's shares are as the DFT code divides it among the atoms, and another division would give other shares.", "zero_of_the_shifts": "The blank only adds HfO₂ to HfO₂, which should shift nothing, yet its vacuum step lies 0.26 ± 0.05 V from that of the stack with no layer, for an unknown cause. So the zero of these shifts is unsure by about that much, and those from the blank were mostly more negative than the measured ones. This layer's mean shift is negative from the blank and positive from the stack with no layer, so the calculation doesn't show which way it moves a threshold.", "threshold_shift_of_all_cells_V": {"mean": -0.151, "standard_error": 0.079, "cells": 128, "mean_from_the_stack_with_no_layer": 0.113}, "r2SCAN": {"vacuum_step_hafnia_less_silica_eV": -3.205, "slab_gap_eV": 2.825, "highest_filled_state_shares": {"O": 0.93, "Si": 0.03, "Hf": 0.0, "Lu": 0.03, "Sc": 0.01}, "lowest_empty_state_shares": {"O": 0.42, "Si": 0.0, "Hf": 0.57, "Lu": 0.0, "Sc": 0.0}, "threshold_shift_V": 1.31, "largest_force_left_eV_per_angstrom": 0.118, "dopants": {"Lu": {"effective_coordination_number": 4.85, "oxygen_bond_angstrom": 2.199, "share_of_its_oxygens_on_Si": 0.83, "share_of_its_oxygens_on_Hf": 0.22}, "Sc": {"effective_coordination_number": 5.07, "oxygen_bond_angstrom": 2.093, "share_of_its_oxygens_on_Si": 0.5, "share_of_its_oxygens_on_Hf": 0.65}}, "Si_O_Si_bridges": 38, "oxygens_on_one_Si": 20, "O_O_bonds": 0}, "structure_from_the_learned_potentials": {"cell_angstrom": [10.5, 10.5, 29.0], "elements": "O O O O Si Si O Si Si Si Si O O Si O O O O Si O O O Si O O O Si Si O Si Si Si Si O O O O Si O O O Si O Si O O O O Si O O O O O O Si Si O Si O O O O O Si O O O O Si O O Hf O O O O O O O O O O O O O O Hf O Hf O Hf O O Hf O O O O O Hf Hf O Hf O O O O O Hf O Hf Hf Hf O Hf O Hf O Hf O O O O O O Hf Hf Hf O Hf O O O Hf Hf Hf O O O O Hf Hf O O Lu O O O Sc Lu Sc O Lu O O Sc Lu Sc O O O O O", "tags": "11100110101111110100100100100100010101110111101110000011010011101010010111211112112221122211221212112121222222211222121212121112221211212112111211111111111111111111", "positions_angstrom": [[1.314, 5.384, 11.318], [3.992, 8.654, 12.921], [3.533, 1.471, 12.598], [1.158, 9.436, 7.323], [10.282, 9.322, 8.129], [6.433, 9.767, 14.151], [2.553, 5.071, 13.671], [3.871, 9.848, 6.637], [1.348, 4.479, 12.674], [7.702, 5.45, 6.588], [3.601, 0.334, 9.522], [4.277, 7.184, 10.923], [0.907, 7.025, 9.45], [7.953, 5.902, 15.001], [4.075, 9.319, 16.745], [8.49, 4.253, 18.166], [6.388, 6.367, 6.389], [0.059, 4.441, 13.615], [8.786, 3.986, 8.981], [4.925, 8.612, 6.467], [10.285, 4.568, 9.233], [4.45, 1.598, 8.958], [5.206, 7.167, 7.15], [10.072, 7.709, 11.626], [5.641, 7.363, 8.715], [8.546, 9.056, 5.549], [3.609, 8.631, 11.376], [4.771, 2.083, 7.445], [7.656, 3.997, 5.854], [1.04, 5.436, 9.711], [1.164, 9.407, 5.711], [3.706, 4.853, 8.045], [9.131, 0.048, 5.952], [4.77, 4.982, 9.288], [3.899, 6.18, 7.109], [8.114, 3.678, 10.399], [9.299, 10.493, 7.581], [8.717, 0.696, 15.887], [10.305, 9.324, 14.344], [5.867, 8.44, 14.949], [9.624, 7.906, 7.668], [0.567, 0.277, 14.138], [2.029, 8.651, 11.173], [4.867, 1.801, 13.482], [4.33, 9.849, 10.587], [0.422, 7.996, 5.303], [2.323, 0.972, 10.339], [6.419, 6.001, 11.092], [5.346, 6.352, 9.95], [3.931, 3.467, 7.213], [6.352, 2.299, 7.313], [4.395, 0.877, 6.402], [0.125, 0.099, 5.245], [2.744, 9.601, 5.452], [5.148, 0.232, 14.021], [2.083, 1.508, 11.885], [9.46, 7.758, 6.033], [7.088, 9.029, 12.868], [7.792, 2.586, 6.659], [8.871, 6.288, 5.812], [8.1, 4.297, 15.072], [1.66, 3.047, 11.988], [6.736, 6.166, 16.105], [8.246, 1.367, 5.67], [2.777, 5.779, 15.112], [8.867, 2.793, 7.87], [0.822, 0.668, 12.553], [2.251, 5.004, 8.744], [7.91, 5.144, 8.194], [0.616, 8.178, 10.542], [3.472, 9.816, 8.225], [0.0, 9.434, 9.705], [1.805, 2.362, 17.92], [6.483, 0.611, 18.229], [1.525, 9.411, 23.752], [3.397, 9.305, 19.912], [8.574, 5.94, 20.119], [6.06, 2.445, 12.621], [5.874, 5.924, 19.792], [6.768, 5.912, 23.755], [0.908, 7.661, 18.157], [6.1, 7.736, 18.019], [1.84, 7.66, 21.935], [9.583, 9.415, 23.702], [9.579, 5.92, 23.71], [1.614, 8.91, 16.186], [0.854, 0.447, 18.011], [5.62, 0.663, 23.323], [4.37, 4.17, 21.742], [8.212, 5.916, 22.233], [0.65, 9.353, 20.088], [4.881, 7.351, 16.382], [4.37, 0.663, 21.737], [7.096, 4.165, 21.939], [4.679, 7.612, 19.672], [7.094, 0.664, 21.939], [3.082, 3.931, 18.504], [4.326, 5.923, 23.7], [5.95, 9.281, 19.929], [0.565, 4.225, 17.963], [5.624, 4.164, 23.326], [4.862, 0.488, 19.596], [7.094, 7.664, 21.941], [4.716, 4.297, 19.575], [1.843, 0.663, 21.935], [9.622, 0.664, 21.749], [9.582, 2.414, 23.704], [6.769, 9.414, 23.755], [1.84, 4.166, 21.929], [2.958, 9.412, 22.219], [4.327, 9.415, 23.692], [10.232, 0.518, 19.722], [2.346, 9.433, 17.949], [0.377, 0.662, 23.33], [9.621, 4.166, 21.75], [5.62, 7.664, 23.327], [4.076, 5.331, 16.059], [0.378, 4.163, 23.33], [5.494, 2.428, 19.854], [0.375, 7.661, 23.333], [3.353, 7.303, 14.92], [1.524, 5.909, 23.753], [0.61, 5.84, 19.894], [1.525, 2.416, 23.746], [8.482, 2.346, 19.99], [3.34, 0.95, 18.391], [7.232, 2.573, 18.381], [2.96, 5.914, 22.222], [8.21, 9.414, 22.231], [4.327, 2.415, 23.691], [9.87, 4.15, 19.624], [6.768, 2.414, 23.751], [8.922, 9.908, 16.924], [3.513, 7.213, 17.99], [8.212, 2.414, 22.229], [10.048, 7.608, 19.706], [2.959, 2.416, 22.217], [0.629, 2.383, 19.76], [8.35, 1.963, 16.811], [9.622, 7.661, 21.749], [8.61, 9.562, 19.957], [1.94, 5.77, 18.337], [7.399, 9.273, 18.394], [4.369, 7.662, 21.739], [5.556, 5.118, 13.676], [8.999, 8.08, 13.234], [2.055, 0.379, 14.695], [4.696, 2.608, 14.87], [9.952, 1.228, 14.942], [5.644, 4.198, 15.395], [5.633, 7.066, 12.912], [10.281, 8.273, 16.382], [8.736, 7.612, 18.116], [10.389, 4.01, 15.675], [1.492, 5.707, 16.112], [3.29, 5.934, 20.104], [3.3, 9.434, 14.819], [7.117, 4.189, 12.167], [7.369, 5.928, 18.365], [1.418, 2.69, 16.107], [9.262, 6.846, 15.326], [7.54, 0.144, 14.929], [5.956, 4.087, 17.884], [7.719, 6.349, 13.439]]}, "structure_after_r2SCAN": {"cell_angstrom": [10.5, 10.5, 29.0], "elements": "O O O O Si Si O Si Si Si Si O O Si O O O O Si O O O Si O O O Si Si O Si Si Si Si O O O O Si O O O Si O Si O O O O Si O O O O O O Si Si O Si O O O O O Si O O O O Si O O Hf O O O O O O O O O O O O O O Hf O Hf O Hf O O Hf O O O O O Hf Hf O Hf O O O O O Hf O Hf Hf Hf O Hf O Hf O Hf O O O O O O Hf Hf Hf O Hf O O O Hf Hf Hf O O O O Hf Hf O O Lu O O O Sc Lu Sc O Lu O O Sc Lu Sc O O O O O", "tags": "11100110101111110100100100100100010101110111101110000011010011101010010111211112112221122211221212112121222222211222121212121112221211212112111211111111111111111111", "positions_angstrom": [[1.36, 5.333, 11.312], [4.095, 8.559, 12.877], [3.678, 1.339, 12.607], [1.158, 9.436, 7.323], [10.282, 9.322, 8.129], [6.552, 9.513, 13.996], [2.778, 4.834, 13.535], [3.871, 9.848, 6.637], [1.528, 4.324, 12.566], [7.702, 5.45, 6.588], [3.684, 0.282, 9.511], [4.301, 7.095, 10.895], [0.928, 7.016, 9.455], [8.177, 5.647, 14.839], [4.328, 8.967, 16.752], [8.761, 3.814, 18.025], [6.388, 6.367, 6.389], [0.284, 4.158, 13.554], [8.786, 3.986, 8.981], [4.925, 8.612, 6.467], [10.273, 4.578, 9.263], [4.45, 1.598, 8.958], [5.206, 7.167, 7.15], [10.167, 7.718, 11.641], [5.641, 7.363, 8.715], [8.546, 9.056, 5.549], [3.694, 8.573, 11.331], [4.771, 2.083, 7.445], [7.656, 3.997, 5.854], [1.049, 5.429, 9.709], [1.164, 9.407, 5.711], [3.706, 4.853, 8.045], [9.131, 0.048, 5.952], [4.795, 4.939, 9.259], [3.899, 6.18, 7.109], [8.132, 3.596, 10.378], [9.299, 10.493, 7.581], [8.898, 0.345, 15.73], [10.533, 9.11, 14.319], [6.044, 8.21, 14.866], [9.624, 7.906, 7.668], [0.807, 0.057, 14.112], [2.11, 8.63, 11.152], [4.99, 1.614, 13.527], [4.444, 9.78, 10.552], [0.422, 7.996, 5.303], [2.401, 0.836, 10.343], [6.446, 5.889, 11.045], [5.385, 6.298, 9.909], [3.931, 3.467, 7.213], [6.352, 2.299, 7.313], [4.395, 0.877, 6.402], [0.125, 0.099, 5.245], [2.744, 9.601, 5.452], [5.335, 0.051, 14.049], [2.24, 1.399, 11.861], [9.46, 7.758, 6.033], [7.054, 8.775, 12.658], [7.792, 2.586, 6.659], [8.871, 6.288, 5.812], [8.306, 4.037, 14.861], [1.868, 2.949, 11.806], [7.0, 5.857, 16.001], [8.246, 1.367, 5.67], [3.048, 5.466, 14.994], [8.867, 2.793, 7.87], [0.988, 0.602, 12.585], [2.251, 5.004, 8.744], [7.91, 5.144, 8.194], [0.683, 8.191, 10.524], [3.472, 9.816, 8.225], [0.035, 9.433, 9.705], [2.105, 1.971, 17.723], [6.768, 0.181, 18.111], [1.899, 8.958, 23.594], [3.728, 8.872, 19.817], [8.91, 5.51, 19.957], [6.23, 2.283, 12.756], [6.202, 5.496, 19.638], [7.141, 5.46, 23.596], [1.185, 7.229, 17.994], [6.39, 7.35, 17.902], [2.213, 7.208, 21.777], [9.956, 8.963, 23.544], [9.953, 5.467, 23.551], [1.903, 8.54, 16.096], [1.093, 0.089, 17.8], [5.994, 0.21, 23.165], [4.744, 3.717, 21.584], [8.586, 5.463, 22.074], [1.02, 8.961, 19.816], [5.143, 7.02, 16.275], [4.743, 0.21, 21.579], [7.469, 3.712, 21.781], [4.996, 7.188, 19.522], [7.468, 0.211, 21.78], [3.362, 3.519, 18.357], [4.699, 5.47, 23.542], [6.274, 8.856, 19.83], [0.83, 3.784, 17.78], [5.997, 3.712, 23.168], [5.16, 0.052, 19.434], [7.467, 7.212, 21.783], [5.008, 3.888, 19.403], [2.216, 0.21, 21.776], [9.996, 0.211, 21.59], [9.955, 1.961, 23.545], [7.142, 8.962, 23.596], [2.214, 3.714, 21.771], [3.331, 8.959, 22.06], [4.7, 8.962, 23.534], [10.538, 0.134, 19.538], [2.564, 9.03, 17.901], [0.751, 0.21, 23.171], [9.995, 3.714, 21.591], [5.993, 7.211, 23.169], [4.31, 5.015, 15.991], [0.752, 3.71, 23.172], [5.785, 2.01, 19.689], [0.749, 7.208, 23.175], [3.656, 6.982, 14.783], [1.898, 5.456, 23.595], [0.935, 5.396, 19.708], [1.898, 1.963, 23.588], [8.813, 1.869, 19.805], [3.571, 0.554, 18.354], [7.471, 2.166, 18.242], [3.334, 5.461, 22.063], [8.584, 8.962, 22.073], [4.701, 1.962, 23.533], [10.184, 3.72, 19.453], [7.142, 1.961, 23.592], [9.137, 9.611, 16.82], [3.791, 6.811, 17.882], [8.586, 1.961, 22.071], [10.362, 7.175, 19.529], [3.333, 1.963, 22.058], [0.954, 1.971, 19.614], [8.355, 1.625, 16.536], [9.996, 7.208, 21.59], [8.958, 9.108, 19.838], [2.237, 5.349, 18.125], [7.696, 8.862, 18.298], [4.743, 7.21, 21.581], [5.69, 4.924, 13.657], [9.035, 8.005, 13.2], [2.288, 0.082, 14.673], [4.776, 2.356, 14.942], [10.18, 1.004, 14.932], [5.902, 3.88, 15.294], [5.647, 6.876, 12.846], [10.548, 7.954, 16.224], [9.03, 7.219, 17.962], [10.594, 3.537, 15.516], [1.756, 5.368, 15.987], [3.627, 5.494, 19.962], [3.524, 9.141, 14.805], [7.212, 4.066, 12.159], [7.658, 5.518, 18.192], [1.766, 2.364, 15.917], [9.458, 6.617, 15.169], [7.886, -0.313, 14.643], [6.227, 3.702, 17.717], [7.858, 6.169, 13.324]]}, "run_times": ["melt and quench of 2 cells with the learned potential PET-MAD, 64 runs (164 atoms): 2,068 to 5,318 s each on 4 vCPUs (AMD EPYC, Intel Xeon).", "r²SCAN relaxation, 128 runs (164 atoms): 130 to 958 s each on 16 vCPUs (AMD EPYC, Intel Xeon).", "HSE06 single point, 4 runs (164 atoms): 495 to 709 s each on 16 vCPUs (AMD EPYC)."]}